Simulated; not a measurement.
{"formula": "Y4Co4Ga", "space_group": "C2/m", "property": "surface energy and work function", "of": {"face": "(0 0 1)", "termination": "half a plane of Ga, with Co at 1.07 Å beneath it as cut"}, "method": {"name": "r²SCAN on a slab", "program": "dft", "known_error": "In our r²SCAN tests on four faces of Fe and Ni, work functions were 0.25 to 1.0 eV too low, and Fe's mean surface energy matched measurement; other magnets' are untested."}, "notes": ["The slab was started in the crystal's magnetic order, and no other was tried at the face.", "The surface stress is rough: in our test on one face of a metal, it went from 0.8 to 1.9 N/m with the mesh and the thickness.", "The moments are sizes, for each element's outermost atoms, however deep those lie. Each is within a sphere whose radius is about 0.4 of its atom's shortest bond, so a change in that bond at the face changes the value by that alone.", "The cut leaves half of one plane on each side, and a face that ends in a whole plane can have very different values.", "The slab is bare and stoichiometric. A learned potential (PET-OMat) chose its cut and starting positions, from which r²SCAN relaxed it. A reconstruction may have been missed, and no other thickness was tried.", "The remaining notes are on the crystal's structure and ground state.", "r²SCAN puts the magnetic metals Cr, Fe and Co too low in energy beside many of their compounds, so one that has been made can seem unstable, most of all where that element is among its competing phases.", "r²SCAN can give a metal moments that are too large, or that the real one lacks, and can choose the wrong order."], "caution": "The crystal's structure or ground state is in some doubt; see the notes after the results.", "structure": {"cell": {"a": 10.228, "b": 4.234, "c": 8.598, "beta": 108.3}, "sites": [["Y", "4i", 0.112, 0, 0.3807], ["Y", "4i", 0.2319, 0, 0.8366], ["Co", "4i", 0.4211, 0, 0.3746], ["Co", "4i", 0.4689, 0, 0.131], ["Ga", "2a", 0, 0, 0]], "relaxed_in": "r²SCAN", "starting_structure": "a calculated one from the Materials Project", "slab": {"atoms": 36, "thickness_A": 16.3, "surface_cell": {"a": 5.53, "b": 8.15, "gamma": 106.4}}}, "values": {"surface_energy_J_per_m2": 1.46, "work_function_eV": 3.78, "tensile_surface_stress_averaged_over_directions_N_per_m": 1.3, "outer_atoms_move_out_from_slab_middle_A": {"Ga": -0.21}, "moment_within_spheres_of_topmost_atoms_μB": {"Co": 1.48}, "their_moment_within_spheres_in_the_crystal_μB": {"Co": 1.39}}, "ground_state": {"method": "r²SCAN", "program": "dft", "energy_above_hull_meV_per_atom": 56, "magnetic_order": "ferromagnetic", "kind_of_order_is_decided_in_this_method": false}, "notes_on_the_results": {"notes": ["The cut breaks 18.5 Y–Ga (3.11 to 3.40 Å), 9.2 Co–Ga (2.46 Å), 9.2 Y–Co (2.90 Å), 9.2 Y–Y (3.44 Å) and 4.6 Co–Co (2.53 Å) bonds per nm², for the two new faces together.", "Another cut of this face gives 1.3 J/m².", "The remaining notes are on the crystal's structure and ground state.", "The magnetic order is undecided, since the lowest states are too close to rank with confidence."]}, "run_times": {"this_property": ["The learned potential PET-OMat, first guess at the structure, which DFT may not use (9 atoms): 8 s on 4 vCPUs (AMD EPYC).", "The learned potential PET-OMat, screening and relaxations of candidate slabs, 3 runs (at most 96 atoms): from 30 s (1 face) to 4.0 min (15 faces) on 16 vCPUs, summing to 5.2 min.", "r²SCAN relaxation in a fixed cell, 4 runs (spin-polarised, cell with vacuum): from 68 s (18 atoms, 81 k-points, 5 steps) to 4.8 min (54 atoms, 20 k-points, 6 steps) on 16 vCPUs (AMD EPYC), summing to 11 min.", "r²SCAN single point, 8 runs (spin-polarised): from 79 s (18 atoms, 169 k-points, cell with vacuum) to 5.5 min (54 atoms, 42 k-points, cell with vacuum) on 16 vCPUs (AMD EPYC), summing to 24 min.", "Together these used 11 vCPU-hours.", "These runs were for 4 cuts of its faces together."]}}